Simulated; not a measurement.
{"formula": "Li2O2", "space_group": "C2/m", "property": "doping limits", "method": {"name": "r²SCAN supercells of the charged native defects, at one k-point, corrected for their size, and set against HSE06's band edges", "program": "VASP 6.6.1, with our DFT code for the band edges and the permittivity, and pydefect 0.10.1 for the correction", "known_error": "Where two crystals' limits differed by 0.75 eV or more, the one with the lower value had reached the higher measured carrier density in 26 of 26 p-type pairs, mostly against three oxides, and 36 of 47 n-type ones, and in wide gaps the limits can be too hopeful by 0.7 eV or more."}, "notes": ["The limits are from vacancies of Li and O; the vacancy of a whole O₂ group; interstitial Li and O; the antisites Li on O and O on Li. Net charges are in brackets, with any spin. The elements' usual charges are no guide here, so each is taken with its electrons paired at growing charges of both signs, up to one that is too great for it, and beyond 4 only as far as its ions' full charges lead. One that involves only Li keeps its usual charge, though. Unpaired electrons are tried where one of those states has a level for them. A listed state needn't be the defect's stable one anywhere in the gap, and at a high charge may include carriers that the host traps beside it. A defect that rebuilds its bonds in a way that wasn't calculated may cost less, which would make a limit too hopeful. No group was calculated as an interstitial. The supercell has 96 atoms, and its images lie 10.4 Å apart. There, at one mean-value k-point, away from Γ, VASP relaxed 59 defect structures with PBEsol, and then, with r²SCAN, each defect's best at each charge that it held. A relaxation stops, often at its first step in the second functional, once it is predicted to gain under 4 meV more in the first or 8 meV in the second, and that gain is counted. One that runs out of steps may have up to 50 meV left. The size correction (after Kumagai and Oba) uses a static permittivity of 4.3 to 10.1 by axis.", "A limit is the Fermi level at which the first of these native defects costs nothing, and says nothing of whether a dopant dissolves or is shallow.", "The remaining notes are on the crystal's structure and ground state.", "The gap in r²SCAN is typically 20 to 30% too narrow, by our tests."], "caution": "Some of these results are doubtful; see the notes after them.", "structure": {"cell": {"a": 5.631, "b": 3.473, "c": 3.885, "beta": 112.48}, "sites": [["Li", "4i", 0.2167, 0, 0.2509], ["O", "4i", 0.1133, 0, 0.6837]], "relaxed_in": "r²SCAN", "starting_structure": "a calculated one from the Alexandria database"}, "values": {"host_band_gap_eV": 4.9, "p_type_limit_above_valence_band_eV": -0.08, "n_type_limit_below_conduction_band_eV": 2.47, "growth_for_these_limits": "the one that needs the least gas", "are_only_lower_bounds": true}, "ground_state": {"method": "r²SCAN", "program": "our DFT code", "energy_above_hull_meV_per_atom": 22, "magnetic_order": "none"}, "notes_on_the_results": {"notes": ["Aligned by the mean electrostatic potential, HSE06's valence-band top lies 0.94 eV below r²SCAN's, and its conduction-band bottom 0.71 eV above r²SCAN's, whose gap is 3.25 eV with the supercell's settings. The chemical potentials are bounded by the crystal's competing phases, calculated in our DFT code with r²SCAN at 0 K, and by O₂ at 1000 K and 1 bar, with free energies from CODATA and the NIST-JANAF tables. Any lower form of its own formula is ignored.", "p-type limit: −0.08 eV, counted from the valence-band top into the gap, and so inside the band. Only with the Fermi level there would interstitial Li (+) cost nothing. In a gap this wide, the error in that edge leaves it open whether p-type doping is hindered. This is with chemical potentials, counted from the elements at 0 K, of −2.94 eV for Li and −0.08 eV for O, in equilibrium with solid Li₂O from the Materials Project. By these energies the crystal can't form from O₂ at 1000 K and 1 bar (−1.10 eV for O), so the growth that needs the least of that gas is taken, whether or not it is the best. For p-type doping it is usually the worst.", "In that growth, with the Fermi level at the valence-band top, the formation energies, in the order in which the donors would pin it, are 0.08 eV for interstitial Li (+), 1.31 eV for the O₂ vacancy (2+), 0.71 eV for Li on O (+), 1.97 eV for interstitial O (2+), 1.59 eV for O on Li (+, spin 1), 1.76 eV for interstitial O (+, spin 3/2) and 3.43 eV for the O₂ vacancy (+, spin 1/2). Where a defect costs more at a greater charge, by these energies it never takes that charge with the Fermi level in the gap. Interstitial Li (+) has 6 O at 1.97 to 2.27 Å and 6 Li at 2.29 to 2.36 Å.", "n-type limit: 2.47 eV, counted from the conduction-band bottom into the gap. With the Fermi level there, the Li vacancy (−) costs nothing. This is in the same growth.", "In that growth, with the Fermi level at the conduction-band bottom, the formation energies, in the order in which the acceptors would pin it, are −2.47 eV for the Li vacancy (−), −3.41 eV for the O vacancy (2−, spin 1), −4.89 eV for O on Li (3−), −3.15 eV for O on Li (2−, spin 1/2), −1.56 eV for the O vacancy (−, spin 1/2), −4.33 eV for the O vacancy (3−, spin 1/2), −1.44 eV for O on Li (−), −4.26 eV for interstitial O (3−, spin 1/2), −2.68 eV for the O₂ vacancy (2−), −5.18 eV for the O vacancy (4−), −5.02 eV for interstitial O (4−), −2.51 eV for interstitial O (2−), −3.55 eV for Li on O (3−), −2.33 eV for Li on O (2−, spin 1/2), −0.77 eV for interstitial O (−, spin 1/2), −0.76 eV for the O₂ vacancy (−, spin 1/2) and −0.51 eV for Li on O (−, spin 1). For the O₂ vacancy (4−) and interstitial O (5−) there is only a rough estimate from PBEsol, by which each would pin the Fermi level later. Around the Li vacancy (−), its 5 nearest O (at first 1.95 to 2.05 Å away) move about 0.15 Å outwards.", "HSE06 often falls short in a gap this wide. DD-RSH-CAM, a hybrid whose exact exchange follows the crystal's screening in r²SCAN, puts the band edges 8.1 eV apart, by our DFT code and without spin–orbit coupling. In oxides that is often 0.5 eV or more too wide. With its edges in place of HSE06's, the same defects would give a p-type limit of 1.93 eV and an n-type limit of 3.61 eV. That can't be trusted across so large a difference, but the limits from HSE06 are probably too hopeful.", "The O vacancy (2+), the O vacancy (+), the O₂ vacancy (4+), the O₂ vacancy (3+), interstitial O (4+), interstitial O (3+), Li on O (3+), Li on O (2+), O on Li (3+) and O on Li (2+) are left out, since each doesn't hold that charge here, and takes electrons from the valence band or from distant atoms. Whether a defect holds a charge was tested only in PBEsol or r²SCAN, so a state that is left out might be held with the Fermi level between r²SCAN's band edge and HSE06's. The p-type limit lies beyond r²SCAN's own band edge, so such a state could pin the Fermi level sooner.", "A self-trapped hole in the perfect crystal, which isn't counted here, costs nothing with the Fermi level 0.99 eV above the valence-band top, so by this method it pins the Fermi level there first.", "The remaining notes are on the crystal's structure and ground state.", "The crystal lies 22 meV per atom above another structure of this formula, one from the Materials Project in space group P6_3/mmc."]}, "run_times": {"this_property": ["Our DFT code, r²SCAN single point (4 atoms, 245 k-points): 5 s on 4 vCPUs (AMD EPYC).", "Our DFT code, HSE06 single point with band energies (4 atoms, 144 k-points, bands at 2 k-points): 8 s on 16 vCPUs (AMD EPYC).", "Our DFT code, r²SCAN single point with band energies (4 atoms, 567 k-points, bands at 4 k-points): 6 s on 4 vCPUs (AMD EPYC).", "Our DFT code, r²SCAN DFPT Γ-point phonons, permittivity and Born charges with their ground state (4 atoms, 245 k-points, further k-points of its own for the field's response): 15 s on 4 vCPUs (AMD EPYC).", "pydefect, finite-size charge corrections, 87 runs: 2 to 3 s each on 4 vCPUs, summing to 3.2 min.", "Our DFT code, r²SCAN DFPT permittivity and Born charges with their ground state (4 atoms, 245 k-points, further k-points of its own for the field's response): 8 s on 4 vCPUs (AMD EPYC).", "Our DFT code, RPA@r²SCAN dielectric matrix at one q-point with its ground state (4 atoms, 12 k-points, 315 empty bands, 150 eV screening cutoff): 3 s on 4 vCPUs (AMD EPYC).", "Our DFT code, DD-RSH-CAM single point (4 atoms, 144 k-points): 8 s on 16 vCPUs (AMD EPYC).", "Our DFT code, DD-RSH-CAM's screened stand-in single point with band energies (4 atoms, 144 k-points, bands at 2 k-points): 10 s on 16 vCPUs (AMD EPYC).", "Its runs, timed or not, include those on the perfect crystal, and any on an element, but not those behind its hull of competing phases."]}}